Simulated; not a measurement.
{"formula": "CuAlO2", "space_group": "P6_3/mmc", "property": "relaxed structure and formation energy", "method": {"name": "r²SCAN", "program": "dft", "known_error": "On oxides and halides in our tests, it missed measured formation enthalpies by 0.07 eV per atom and volumes by 1% on average. Its competing phases and elements may have used one too. Put on one zero, their energies agreed within 0.13 meV per atom in nine of ten, but about one magnetic run in fifty ended in another state."}, "notes": ["A learned potential took the relaxation's first steps, and DFT finished it. No distortion of lower symmetry was looked for, except any that an order of spins or orbitals brings, so the crystal may be unstable against one.", "The hull is built from a list of measured and predicted phases of these elements, in the same method. Most of those were relaxed by a learned potential and then loosely by DFT, which in a few left the potential's cell as it was.", "In our tests the cohesive energies of 22 transition metals missed by 0.4 eV per atom on average, and a compound carries its elements' errors in proportion.", "The formation energy is relative to fcc Cu, fcc Al and O₂ molecules.", "r²SCAN binds monovalent Cu in oxides too weakly against divalent Cu and the metal, by about 0.1 eV for each Cu atom in our test against measurement. So it makes Cu₂O unstable against CuO and Cu, though the real one is stable.", "r²SCAN puts Cu's and Ag's filled d levels too high, so such a compound's gap is typically 0.8 to 1.5 eV too narrow, and can close."], "caution": "Some of these results are doubtful; see the notes after them.", "structure": {"cell": {"a": 2.845, "c": 11.295}, "sites": [["Cu", "2c", "1/3", "2/3", 0.25], ["Al", "2a", 0, 0, 0], ["O", "4f", "1/3", "2/3", 0.0853]], "relaxed_in": "r²SCAN", "before_relaxation": {"source": "a measured one from the Crystallography Open Database", "space_group": "P6_3/mmc", "cell": {"a": 2.858, "c": 11.293}, "sites": [["Cu", "2c", "1/3", "2/3", 0.25], ["Al", "2a", 0, 0, 0], ["O", "4f", "1/3", "2/3", 0.0859]]}}, "values": {"formation_energy_eV_per_atom": -2.287, "energy_above_hull_meV_per_atom": 0, "cohesive_energy_eV_per_atom": 5.58, "band_gap_eV": 2.26, "gap_is_direct": false, "least_direct_gap_eV": 2.82, "density_g_per_cm3": 5.14, "volume_Å3_per_atom": 9.9, "magnetic_order": "none", "dimensions_of_bonding": 3, "is_polar": false, "nearest_neighbours_Å": {"Cu–O": 1.86, "Al–O": 1.9}, "neighbours": {"Cu": "2 O at 1.86 Å (180° apart) and 6 Cu at 2.84 Å", "Al": "6 O at 1.90 Å [AlO₆ octahedron, angles 83 to 97°]", "O": "1 Cu at 1.86 Å and 3 Al at 1.90 Å"}, "shortest_distances_of_other_pairs_Å": {"Al–Al": 2.84, "Cu–Al": 3.27}, "lowest_mixture_of_other_formulas": [{"formula": "Al2O3", "space_group": "R-3c", "share_of_atoms": 0.625, "formation_energy_eV_per_atom": -3.308, "structure_is_from": "the Materials Project"}, {"formula": "CuO", "space_group": "C2/c", "share_of_atoms": 0.25, "formation_energy_eV_per_atom": -0.771, "structure_is_from": "the Materials Project"}, {"formula": "Cu", "share_of_atoms": 0.125}], "energy_above_that_mixture_meV_per_atom": -27}, "measured": ["Measured at an unlisted temperature: a = 2.858 Å and c = 11.293 Å (Köhler and Jansen, Zeitschrift für Kristallographie, 1983; COD 9008313). The relaxed volume is 0.9% smaller. In the measured cell, the relaxed fractional coordinates put every atom within 0.01 Å of its measured place.", "Measured on CuAlO2 (rhombohedral, R-3m): density 5.104 g/cm³ (X-ray).", "Measured on CuAlO2 (delafossite, R-3m): density 5.06 g/cm³.", "Measured: volume 9.99 Å³/atom (diffraction)."], "notes_on_the_results": {"notes": ["Through its 6 O, Al shares edges with 6 Al. That count leaves out Cu.", "Another structure of this formula, one from the Materials Project in space group R-3m, is level with the crystal, and has nearly the same volume.", "The relaxed crystal is itself among the listed phases, one from the Materials Project, and the Materials Project or the COD lists a sample in its space group.", "No moments survive from a start with parallel spins.", "The band gap is indirect, from H to Γ. The least direct gap lies at a point near k = (0.47, 0, 0). Here k is in the reciprocal axes of the conventional cell."]}, "run_times": {"relaxation_and_ground_state": ["r²SCAN single point, 2 runs (8 atoms): 4 s (128 k-points, spin-polarised) and 8 s (676 k-points) on 4 vCPUs.", "r²SCAN relaxation (8 atoms, 128 k-points, 6 steps): 10 s on 4 vCPUs (Intel Xeon Platinum 8488C).", "r²SCAN single point with band energies, 2 runs (8 atoms, 128 k-points): 5 s (bands at 91 k-points) and 6 s (bands at 29 k-points) on 4 vCPUs.", "Together these used 2.2 vCPU-minutes."]}}